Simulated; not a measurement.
{"formula": "Ti0.75Mn0.25B2", "space_group": "P6/mmm", "property": "random alloy", "of": {"alloy": "Ti1-xMnxB2", "x": 0.25}, "method": {"name": "r²SCAN on a special quasirandom cell of 60 atoms, at 0 K and without the entropy of mixing", "program": "The DFT code, and icet 4.0 for the arrangement", "known_error": "We have no test on such alloys, and in our tests on eight alloys of two metals, the mixing energy missed the measured or fitted one by 17 meV per atom on average, and by 48 in Cu–Au."}, "notes": ["In our tests on metals, r²SCAN made strong magnets' moments 14% too large on average, and gave moments to many that have no magnetic order, which can also shift a mixing energy.", "The distances are means over each shared site's 12 nearest atoms."], "structure": {"cell": {"a": 3.019, "c": 3.203}, "sites": [[{"Ti": 0.75, "Mn": 0.25}, "1a", 0, 0, 0], ["B", "2d", "1/3", "2/3", 0.5]], "relaxed_in": "r²SCAN", "starting_structure": "one between the relaxed TiB2 and MnB2, both begun in the structure of TiB2, which is a measured one from the Crystallography Open Database"}, "values": {"mixing_energy_meV_per_atom": 41.4, "interaction_parameter_eV_per_shared_site": 0.662, "formation_energy_eV_per_atom": -0.879, "net_spin_moment_μB_per_atom": null, "mean_sizes_of_spin_moments_in_atomic_spheres_μB": {"Mn": 3.04}, "density_g_per_cm3": 4.68, "volume_Å3_per_atom": 8.42, "volume_above_vegards_law_percent": 0.9, "mean_nearest_neighbour_distances_Å": {"Ti–B": 2.37, "Mn–B": 2.36}}, "ground_state": {"method": "r²SCAN", "program": "dft", "energy_above_hull_meV_per_atom": 41}, "notes_on_the_results": {"notes": ["The mixing energy takes the end members on the cell's own k-points, and would be 41.4 meV per atom with them on their usual meshes. In our tests on small cells of metals, the k-points left errors of up to 4 meV per atom in the mixing energy.", "The cell's spins were started in the antiferromagnetic order that was found for MnB2. No other start was tried, so a lower state may exist, and a real alloy's spins may be disordered. The mixing energy is taken from each end member's own lowest state, which for TiB2 has no moments.", "The cell's net moment of 0.05 μB per atom doesn't count as a value, since it depends on how this one arrangement shares the atoms between the two directions of spin.", "The structure is the supercell's average, in TiB2's symmetry, and the atoms lie up to 0.03 Å from its sites. A learned potential took the relaxation's first steps, and DFT finished it.", "The formation energy is relative to antiferromagnetic δ-Mn (lower in r²SCAN than its usual form), ω-Ti (lower in r²SCAN than its usual form) and α-rhombohedral B."]}, "run_times": {"this_property": ["r²SCAN single point, 16 runs: from 3 s (3 atoms, 448 k-points, spin-polarised) to 29 s (3 atoms, 4,200 k-points) on 4 vCPUs, summing to 2.1 min.", "r²SCAN single point, 2 runs (spin-polarised): 32 s (6 atoms, 2,100 k-points) and 4.2 min (60 atoms, 210 k-points) on 16 vCPUs (AMD EPYC).", "r²SCAN relaxation, 4 runs: from 4 s (3 atoms, 12×12×12 k-mesh, 6 steps) to 20 s (3 atoms, 10,164 k-points, 7 steps) on 4 vCPUs, summing to 47 s.", "r²SCAN relaxation, 4 runs (spin-polarised): from 8 s (6 atoms, 792 k-points, 9 steps) to 4.6 min (60 atoms, 100 k-points, 5 steps) on 16 vCPUs (AMD EPYC), summing to 5.0 min.", "r²SCAN single point with band energies, 3 runs: from 4 s (3 atoms, 2,028 k-points, bands at 580 k-points) to 9 s (6 atoms, 2,048 k-points, bands at 38 k-points, spin-polarised) on 4 vCPUs, summing to 21 s.", "r²SCAN single point with band energies, 2 runs (6 atoms, 2,048 k-points, spin-polarised): 10 s (bands at 330 k-points) and 11 s (bands at 1,046 k-points) on 16 vCPUs (AMD EPYC).", "The learned potential PET-OMat, first guess at the structure, which DFT may not use (3 atoms): 8 s on 4 vCPUs (AMD EPYC).", "The learned potential PET-OMat, relaxations of the shaken end members, with the choice of their supercell (60 atoms): 18 s on 4 vCPUs (Intel Xeon).", "icet and the learned potential PET-OMat, search for a special quasirandom structure, and its relaxation to start DFT from (60 atoms): 15 s on 4 vCPUs (Intel Xeon).", "Together these used 3.0 vCPU-hours.", "Its runs, timed or not, include those on its pure end members."]}}